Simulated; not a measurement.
{"formula": "HfZr8", "space_group": "I4/mmm", "property": "electric field gradients and quadrupole couplings", "method": {"name": "r²SCAN", "program": "dft", "known_error": "In our tests on 74 crystals, 83 quadrupole couplings of various elements lay typically 10% from the measured ones, and within 25% four times in five, though small ones can be far off."}, "notes": ["The gradients are for atoms at rest. Vzz is the tensor's principal value of largest size. A coupling is the size of eQVzz/h, for the isotope's tabulated quadrupole moment Q (Stone, IAEA, INDC(NDS)-0833, 2021). A site's number counts its element's sites in the structure's order.", "Spin–orbit coupling is left out, which can move the gradients at and beside Hf. In our tests it moved some heavy elements' by next to nothing, and Bi's in Bi₂Se₃ by over half."], "caution": "Some of these results are doubtful; see the notes after them.", "structure": {"cell": {"a": 9.605, "c": 4.539}, "sites": [["Hf", "2a", 0, 0, 0], ["Zr", "8h", 0.3351, 0.3351, 0], ["Zr", "8i", 0.3319, 0, 0]], "relaxed_in": "r²SCAN", "starting_structure": "a calculated one from the Alexandria database"}, "values": {"sites": {"Hf": {"Vzz_1e21_V_per_m2": 0.47, "asymmetry": 0.0, "Vzz_axis": "along c", "isotope": "177Hf", "quadrupole_coupling_size_MHz": 38.6, "highest_NQR_line_MHz": 8.28}, "Zr1": {"Vzz_1e21_V_per_m2": 0.89, "asymmetry": 0.5, "isotope": "91Zr", "quadrupole_coupling_size_MHz": 3.79, "highest_NQR_line_MHz": 1.09}, "Zr2": {"Vzz_1e21_V_per_m2": -0.71, "asymmetry": 0.29, "isotope": "91Zr", "quadrupole_coupling_size_MHz": 3.02, "highest_NQR_line_MHz": 0.892}}}, "ground_state": {"method": "r²SCAN", "program": "dft", "energy_above_hull_meV_per_atom": 82, "magnetic_order": "none"}, "notes_on_the_results": {"notes": ["At Hf, a coarser mesh of k-points changes the gradient by 19%.", "At Zr1 and Zr2, a coarser mesh of k-points may change the gradient by up to a quarter, or by 0.04 × 10²¹ V/m² where it is small.", "The remaining notes are on the crystal's structure and ground state.", "Another structure of this formula, one built by analogy with a form of HfZr₂Zn₆, in space group P6/mmm, lies 81 meV per atom below the crystal."]}, "run_times": {"this_property": ["r²SCAN single point with electric field gradients, 2 runs (9 atoms): 12 s (2,187 k-points) and 15 s (1,029 k-points) on 16 vCPUs."]}}